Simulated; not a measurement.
{"material": "TiPt₃ on Si(001)", "family": "metallic compounds on silicon and germanium", "design": {"semiconductor": "Si", "face": "(001)", "contact": "TiPt3"}, "name": "TiPt₃ on Si(001)", "semiconductor": "Si", "semiconductor_face": "(001)", "contact": "TiPt3", "contact_structure": "relaxed from COD 1539263", "contact_space_group": "Pm-3m", "spin": "none, so any magnetic order is left out", "terminating_element": null, "segregated_element": null, "method": "Periodic cells of alternating semiconductor and contact, each with two interfaces and its own orientation of the contact, which takes the strain. The learned potential PET-MAD chose each cell's endings and arrangement. Our DFT code then relaxed all but the semiconductor's middle in r²SCAN (PAW, 480 eV). A barrier joins r²SCAN's Fermi level to the bulk's HSE06 band edges through the electrostatic potential in that middle, with spin–orbit coupling in the valence edge. It and the interface energy are means of the cell's two interfaces. The interface energy is against the bulk semiconductor and the strained contact, whose strain energy is the learned potential's, at the chemical potentials given, which are in the middle of any range that is left free, and against the pure element for any added atoms. That with no reservoir has each cell at the potentials that favour it least, of those that the two crystals allow. A relaxation has settled once its forces are under 0.12 eV/Å and the next step promises under 0.03 eV, or once they are under 0.35 eV/Å and two steps have gained under 0.03 eV.", "check_against_measurements": {"summary": "This method failed its comparison with measurements on such contacts. Against published barriers of 12 compound contacts on Si and Ge, half of them sputtered nitrides and most with one reading, it was 0.30 eV off (root mean square). The difference between two contacts was 0.36 eV off, which is worse than the 0.26 eV of predicting none, and had the right sign in only 7 of 18 pairs that differ by 0.2 eV or more. Three of the nitrides, including the worst miss, had an amorphous layer at the interface, which the calculation lacks, but it fails without them too. SiGe and interface energies are unchecked. So these values are this method's, and aren't known to be a real contact's.", "properties": {}}, "notes": ["every interface is clean and at 0 K; the search lets the outer 3 to 4 Å of each crystal mix, which for a reactive metal can take up most or all of the contact, as that may be only 11 Å thick", "the search is short and can miss the lowest arrangement, and the barriers have no image lowering or band bending", "the k-mesh is shifted to leave out the zone's centre, so states at a band's very edge aren't sampled; a negative barrier means that the Fermi level lies in the band, and its size is rough", "VASP supplied the band edges' small steps from the k-mesh to the true extrema, and the spin–orbit shift"], "caution": "Some of these results are doubtful; see the notes after them.", "electron_barrier_eV": 0.62, "hole_barrier_eV": 0.5, "hse06_band_gap_eV": 1.12, "interface_energy_J_per_m2": -0.03, "interface_energy_with_no_reservoir_J_per_m2": 0.52, "values_are": "means over the cells", "cells_without_a_result": 0, "barrier_standard_error_eV": 0.12, "barrier_standard_error_is": "from these cells' scatter", "chemical_potentials_against_the_elements_eV": {"Si": 0.0, "Ti": -1.84, "Pt": -0.61}, "cells": [{"contact_face": "(100)", "contact_strains_percent": [-1.9, -1.9], "area_angstrom2": 59.2, "formula": "Pt44Si64Ti12", "electron_barrier_eV": 0.5, "hole_barrier_eV": 0.61, "interface_energy_J_per_m2": -0.23, "k_mesh": [4, 4, 1], "largest_force_eV_per_angstrom": 0.078, "relaxation_settled": true, "thickest_mixed_layer_angstrom": 0.0, "contact_atoms": 56, "contact_atoms_over_3.6_angstrom_from_the_semiconductors": 32, "structure_from_the_learned_potential": {"lattice_angstrom": [[7.693, 0.0, 0.0], [0.0, 7.693, 0.0], [-0.012, -1.938, 35.481]], "species": ["Pt", "Pt", "Pt", "Pt", "Ti", "Ti", "Ti", "Ti", "Pt", "Pt", "Pt", "Pt", "Pt", "Pt", "Pt", "Pt", "Si", "Si", "Si", "Si", "Si", "Si", "Si", "Si", "Si", "Si", "Si", "Si", "Si", "Si", "Si", "Si", "Si", "Si", "Si", "Si", "Si", "Si", "Si", "Si", "Si", "Si", "Si", "Si", "Si", "Si", "Si", "Si", "Si", "Si", "Si", "Si", "Si", "Si", "Si", "Si", "Si", "Si", "Si", "Si", "Si", "Si", "Si", "Si", "Si", "Si", "Si", "Si", "Si", "Si", "Si", "Si", "Si", "Si", "Si", "Si", "Si", "Si", "Si", "Si", "Pt", "Pt", "Pt", "Pt", "Pt", "Pt", "Pt", "Pt", "Ti", "Ti", "Ti", "Ti", "Pt", "Pt", "Pt", "Pt", "Pt", "Pt", "Pt", "Pt", "Pt", "Pt", "Pt", "Pt", "Pt", "Pt", "Pt", "Pt", "Ti", "Ti", "Ti", "Ti", "Pt", "Pt", "Pt", "Pt", "Pt", "Pt", "Pt", "Pt"], "cartesian_positions_angstrom": [[3.851, 5.78, -13.797], [7.698, 5.78, -13.797], [3.852, 1.933, -13.797], [7.697, 1.933, -13.797], [1.929, 7.702, -13.704], [5.775, 3.856, -13.703], [1.928, 3.858, -13.702], [5.774, 0.012, -13.702], [1.928, 1.935, -11.789], [5.774, 5.781, -11.788], [1.928, 5.781, -11.785], [5.774, 1.935, -11.784], [3.851, 0.012, -11.685], [7.698, 0.012, -11.685], [3.851, 3.858, -11.685], [7.698, 3.858, -11.685], [3.851, 5.783, -10.223], [3.849, 1.937, -10.223], [7.696, 5.783, -10.224], [7.698, 1.937, -10.224], [5.774, 1.926, -8.842], [1.927, 5.771, -8.841], [5.774, 5.771, -8.839], [1.927, 1.925, -8.839], [5.773, 7.695, -7.487], [1.927, 3.847, -7.487], [1.928, 7.692, -7.487], [5.773, 3.848, -7.487], [3.849, 3.848, -6.124], [3.849, 0.001, -6.124], [0.003, 3.848, -6.124], [0.003, 0.001, -6.125], [3.846, 5.77, -4.76], [3.846, 1.923, -4.76], [0.0, 5.77, -4.76], [0.0, 1.923, -4.76], [5.77, 1.923, -3.4], [5.77, 5.77, -3.4], [1.923, 1.923, -3.4], [1.923, 5.77, -3.4], [5.77, 3.846, -2.04], [5.77, 7.693, -2.04], [1.923, 3.846, -2.04], [1.923, 7.693, -2.04], [0.0, 0.0, -0.68], [0.0, 3.846, -0.68], [3.846, 0.0, -0.68], [3.846, 3.846, -0.68], [0.0, 1.923, 0.68], [0.0, 5.77, 0.68], [3.846, 1.923, 0.68], [3.846, 5.77, 0.68], [1.923, 5.77, 2.04], [1.923, 1.923, 2.04], [5.77, 5.77, 2.04], [5.77, 1.923, 2.04], [1.923, 7.693, 3.4], [1.923, 3.846, 3.4], [5.77, 7.693, 3.4], [5.77, 3.846, 3.4], [3.846, 3.846, 4.76], [3.846, 0.0, 4.76], [0.0, 3.846, 4.76], [0.0, 0.0, 4.76], [3.847, 5.769, 6.123], [3.846, 1.923, 6.124], [7.69, 5.769, 6.124], [7.691, 1.923, 6.124], [5.767, 5.764, 7.486], [1.922, 1.916, 7.485], [5.769, 1.918, 7.487], [1.923, 5.763, 7.485], [5.766, 7.686, 8.836], [1.92, 3.839, 8.837], [5.766, 3.839, 8.838], [1.919, 7.686, 8.838], [3.84, 3.842, 10.222], [7.688, 3.842, 10.222], [3.842, -0.004, 10.222], [7.687, -0.004, 10.222], [3.84, 1.918, 11.685], [7.687, 5.764, 11.685], [7.687, 1.918, 11.685], [3.84, 5.764, 11.685], [1.918, -0.006, 11.782], [5.764, 3.841, 11.783], [5.764, -0.006, 11.786], [1.918, 3.841, 11.785], [5.765, 1.918, 13.7], [5.764, 5.764, 13.702], [1.918, 5.765, 13.701], [1.918, 1.918, 13.702], [3.841, 3.842, 13.8], [3.84, -0.004, 13.8], [7.687, 3.842, 13.8], [7.688, -0.004, 13.8], [1.919, 7.688, 15.756], [1.919, 3.842, 15.755], [5.766, 7.688, 15.755], [5.766, 3.841, 15.756], [3.842, 5.766, 15.759], [3.842, 1.92, 15.759], [7.688, 5.766, 15.759], [7.688, 1.92, 15.759], [3.841, 7.688, 17.742], [3.841, 3.842, 17.742], [7.687, 7.688, 17.742], [7.688, 3.842, 17.742], [1.917, 5.764, 17.741], [1.917, 1.917, 17.74], [5.763, 5.764, 17.74], [5.763, 1.918, 17.741], [1.918, 7.688, 19.726], [1.918, 3.842, 19.726], [5.765, 7.688, 19.725], [5.765, 3.842, 19.726], [3.841, 5.766, 19.724], [3.841, 1.92, 19.724], [7.688, 5.766, 19.724], [7.688, 1.92, 19.724]]}, "structure_relaxed_in_r2scan": {"lattice_angstrom": [[7.693, 0.0, 0.0], [0.0, 7.693, 0.0], [-0.006, -1.936, 35.524]], "species": ["Pt", "Pt", "Pt", "Pt", "Ti", "Ti", "Ti", "Ti", "Pt", "Pt", "Pt", "Pt", "Pt", "Pt", "Pt", "Pt", "Si", "Si", "Si", "Si", "Si", "Si", "Si", "Si", "Si", "Si", "Si", "Si", "Si", "Si", "Si", "Si", "Si", "Si", "Si", "Si", "Si", "Si", "Si", "Si", "Si", "Si", "Si", "Si", "Si", "Si", "Si", "Si", "Si", "Si", "Si", "Si", "Si", "Si", "Si", "Si", "Si", "Si", "Si", "Si", "Si", "Si", "Si", "Si", "Si", "Si", "Si", "Si", "Si", "Si", "Si", "Si", "Si", "Si", "Si", "Si", "Si", "Si", "Si", "Si", "Pt", "Pt", "Pt", "Pt", "Pt", "Pt", "Pt", "Pt", "Ti", "Ti", "Ti", "Ti", "Pt", "Pt", "Pt", "Pt", "Pt", "Pt", "Pt", "Pt", "Pt", "Pt", "Pt", "Pt", "Pt", "Pt", "Pt", "Pt", "Ti", "Ti", "Ti", "Ti", "Pt", "Pt", "Pt", "Pt", "Pt", "Pt", "Pt", "Pt"], "cartesian_positions_angstrom": [[3.85, 5.776, -13.812], [7.697, 5.776, -13.812], [3.85, 1.93, -13.812], [7.696, 1.929, -13.812], [1.927, 7.7, -13.683], [5.773, 3.854, -13.683], [1.927, 3.852, -13.683], [5.773, 0.006, -13.683], [1.927, 1.929, -11.823], [5.774, 5.776, -11.822], [1.927, 5.776, -11.824], [5.773, 1.929, -11.824], [3.85, 0.006, -11.697], [7.697, 0.006, -11.697], [3.85, 3.852, -11.697], [7.697, 3.852, -11.697], [3.849, 5.775, -10.227], [3.85, 1.929, -10.227], [7.697, 5.775, -10.227], [7.696, 1.929, -10.227], [5.773, 1.926, -8.838], [1.926, 5.773, -8.838], [5.773, 5.773, -8.838], [1.926, 1.927, -8.838], [5.772, 7.696, -7.487], [1.925, 3.85, -7.486], [1.925, 7.696, -7.486], [5.772, 3.849, -7.487], [3.848, 3.847, -6.128], [3.848, 0.001, -6.128], [0.001, 3.847, -6.128], [0.001, 0.001, -6.128], [3.846, 5.77, -4.76], [3.846, 1.923, -4.76], [0.0, 5.77, -4.76], [0.0, 1.923, -4.76], [5.77, 1.923, -3.4], [5.77, 5.77, -3.4], [1.923, 1.923, -3.4], [1.923, 5.77, -3.4], [5.77, 3.846, -2.04], [5.77, 7.693, -2.04], [1.923, 3.846, -2.04], [1.923, 7.693, -2.04], [0.0, 0.0, -0.68], [0.0, 3.846, -0.68], [3.846, 0.0, -0.68], [3.846, 3.846, -0.68], [0.0, 1.923, 0.68], [0.0, 5.77, 0.68], [3.846, 1.923, 0.68], [3.846, 5.77, 0.68], [1.923, 5.77, 2.04], [1.923, 1.923, 2.04], [5.77, 5.77, 2.04], [5.77, 1.923, 2.04], [1.923, 7.693, 3.4], [1.923, 3.846, 3.4], [5.77, 7.693, 3.4], [5.77, 3.846, 3.4], [3.846, 3.846, 4.76], [3.846, 0.0, 4.76], [0.0, 3.846, 4.76], [0.0, 0.0, 4.76], [3.845, 5.769, 6.127], [3.845, 1.923, 6.127], [7.694, 5.769, 6.127], [7.694, 1.923, 6.126], [5.769, 5.766, 7.483], [1.922, 1.92, 7.485], [5.769, 1.92, 7.483], [1.923, 5.766, 7.485], [5.769, 7.689, 8.833], [1.922, 3.843, 8.834], [5.769, 3.842, 8.833], [1.922, 7.689, 8.834], [3.845, 3.841, 10.22], [7.691, 3.841, 10.22], [3.845, -0.005, 10.22], [7.691, -0.005, 10.22], [3.844, 1.918, 11.689], [7.691, 5.764, 11.689], [7.691, 1.918, 11.689], [3.844, 5.764, 11.689], [1.921, -0.005, 11.816], [5.767, 3.841, 11.816], [5.767, -0.005, 11.815], [1.921, 3.841, 11.815], [5.767, 1.917, 13.674], [5.767, 5.764, 13.674], [1.92, 5.764, 13.674], [1.92, 1.918, 13.674], [3.844, 3.84, 13.802], [3.844, -0.006, 13.802], [7.69, 3.84, 13.802], [7.69, -0.006, 13.802], [1.92, 7.687, 15.765], [1.92, 3.84, 15.765], [5.766, 7.687, 15.765], [5.766, 3.84, 15.765], [3.843, 5.764, 15.764], [3.843, 1.917, 15.764], [7.69, 5.764, 15.764], [7.69, 1.917, 15.764], [3.843, 7.687, 17.756], [3.843, 3.84, 17.756], [7.69, 7.687, 17.756], [7.69, 3.84, 17.756], [1.92, 5.763, 17.756], [1.92, 1.917, 17.756], [5.766, 5.764, 17.756], [5.767, 1.917, 17.756], [1.92, 7.687, 19.747], [1.92, 3.84, 19.746], [5.766, 7.687, 19.746], [5.766, 3.84, 19.747], [3.843, 5.763, 19.748], [3.843, 1.917, 19.748], [7.69, 5.763, 19.748], [7.69, 1.917, 19.749]]}}, {"contact_face": "(110)", "contact_strains_percent": [4.0, -1.9], "area_angstrom2": 88.8, "formula": "Pt56Si103Ti16", "electron_barrier_eV": 0.74, "hole_barrier_eV": 0.38, "interface_energy_J_per_m2": 0.16, "rough_electron_barriers_at_the_semiconductors_upper_and_lower_faces_from_the_field_in_its_middle_eV": [0.52, 0.96], "depth_of_the_deepest_atom_whose_bonding_differs_from_the_bulks_angstrom": 5.5, "k_mesh": [4, 2, 1], "largest_force_eV_per_angstrom": 0.081, "relaxation_settled": true, "thickest_mixed_layer_angstrom": 3.9, "contact_atoms": 72, "contact_atoms_over_3.6_angstrom_from_the_semiconductors": 32, "structure_from_the_learned_potential": {"lattice_angstrom": [[7.693, 0.0, 0.0], [0.0, 11.539, 0.0], [-3.943, -4.778, 35.447]], "species": ["Pt", "Pt", "Pt", "Pt", "Pt", "Pt", "Pt", "Pt", "Pt", "Pt", "Pt", "Pt", "Ti", "Ti", "Ti", "Ti", "Si", "Si", "Pt", "Pt", "Pt", "Pt", "Pt", "Pt", "Pt", "Si", "Si", "Si", "Si", "Si", "Si", "Si", "Si", "Si", "Si", "Si", "Si", "Si", "Si", "Si", "Si", "Si", "Si", "Si", "Si", "Si", "Si", "Si", "Si", "Si", "Si", "Si", "Si", "Si", "Si", "Si", "Si", "Si", "Si", "Si", "Si", "Si", "Si", "Si", "Si", "Si", "Si", "Si", "Si", "Si", "Si", "Si", "Si", "Si", "Si", "Si", "Si", "Si", "Si", "Si", "Si", "Si", "Si", "Si", "Si", "Si", "Si", "Si", "Si", "Si", "Si", "Si", "Si", "Si", "Si", "Si", "Si", "Si", "Si", "Si", "Si", "Si", "Si", "Si", "Si", "Si", "Si", "Si", "Si", "Si", "Si", "Si", "Si", "Pt", "Si", "Si", "Si", "Si", "Si", "Si", "Si", "Si", "Si", "Si", "Pt", "Pt", "Si", "Pt", "Pt", "Pt", "Pt", "Pt", "Pt", "Si", "Si", "Ti", "Ti", "Pt", "Pt", "Ti", "Ti", "Pt", "Pt", "Pt", "Pt", "Pt", "Pt", "Pt", "Pt", "Pt", "Pt", "Pt", "Pt", "Pt", "Pt", "Ti", "Ti", "Ti", "Ti", "Pt", "Pt", "Pt", "Pt", "Pt", "Pt", "Pt", "Pt", "Pt", "Pt", "Pt", "Pt", "Ti", "Ti", "Ti", "Ti"], "cartesian_positions_angstrom": [[1.928, 10.107, -15.894], [1.925, 1.461, -15.909], [5.776, 1.42, -15.899], [5.771, 10.147, -15.885], [1.929, 4.372, -15.885], [1.927, 7.159, -15.867], [5.77, 4.36, -15.865], [5.775, 7.17, -15.847], [0.042, 8.676, -14.545], [3.813, 8.675, -14.544], [3.813, 2.872, -14.544], [0.043, 2.875, -14.543], [0.08, 11.545, -14.463], [3.774, 11.547, -14.458], [0.079, 5.772, -14.348], [3.778, 5.775, -14.346], [5.776, 1.996, -13.534], [5.774, 9.551, -13.529], [1.926, 7.382, -13.071], [1.93, 4.171, -13.075], [5.774, 4.296, -13.053], [5.773, 7.254, -13.045], [1.926, 1.364, -13.066], [1.927, 10.188, -13.064], [5.771, 11.544, -12.375], [3.834, 4.003, -11.627], [0.023, 4.004, -11.628], [0.021, 7.551, -11.624], [0.352, 11.549, -11.638], [3.498, 11.546, -11.638], [3.831, 7.55, -11.624], [3.802, 1.991, -10.306], [0.052, 9.564, -10.306], [3.802, 9.562, -10.304], [0.053, 1.993, -10.306], [0.016, 5.776, -10.103], [3.843, 5.775, -10.103], [5.774, 1.922, -8.952], [5.774, 9.629, -8.951], [1.927, 1.972, -8.86], [1.926, 9.581, -8.859], [5.776, 5.774, -8.788], [1.929, 5.774, -8.766], [5.771, 11.545, -7.556], [1.925, 11.546, -7.531], [5.772, 7.734, -7.497], [5.772, 3.814, -7.496], [1.925, 7.705, -7.442], [1.925, 3.843, -7.44], [3.851, 0.001, -6.153], [3.86, 3.838, -6.112], [3.86, 7.702, -6.113], [-0.002, 0.001, -6.154], [-0.01, 3.838, -6.112], [-0.01, 7.702, -6.113], [3.846, 1.923, -4.76], [3.846, 5.77, -4.76], [3.846, 9.616, -4.76], [0.0, 1.923, -4.76], [0.0, 5.77, -4.76], [0.0, 9.616, -4.76], [5.77, 9.616, -3.4], [5.77, 1.923, -3.4], [5.77, 5.77, -3.4], [1.923, 9.616, -3.4], [1.923, 1.923, -3.4], [1.923, 5.77, -3.4], [5.77, 11.539, -2.04], [5.77, 3.846, -2.04], [5.77, 7.693, -2.04], [1.923, 11.539, -2.04], [1.923, 3.846, -2.04], [1.923, 7.693, -2.04], [0.0, 7.693, -0.68], [0.0, 0.0, -0.68], [0.0, 3.846, -0.68], [3.846, 7.693, -0.68], [3.846, 0.0, -0.68], [3.846, 3.846, -0.68], [0.0, 9.616, 0.68], [0.0, 1.923, 0.68], [0.0, 5.77, 0.68], [3.846, 9.616, 0.68], [3.846, 1.923, 0.68], [3.846, 5.77, 0.68], [1.923, 5.77, 2.04], [1.923, 9.616, 2.04], [1.923, 1.923, 2.04], [5.77, 5.77, 2.04], [5.77, 9.616, 2.04], [5.77, 1.923, 2.04], [1.923, 7.693, 3.4], [1.923, 11.539, 3.4], [1.923, 3.846, 3.4], [5.77, 7.693, 3.4], [5.77, 11.539, 3.4], [5.77, 3.846, 3.4], [3.846, 3.846, 4.76], [3.846, 7.693, 4.76], [3.846, 0.0, 4.76], [0.0, 3.846, 4.76], [0.0, 7.693, 4.76], [0.0, 0.0, 4.76], [3.778, 5.754, 6.15], [3.835, 9.6, 6.111], [3.909, 1.95, 6.172], [7.702, 5.772, 6.164], [7.676, 9.621, 6.032], [7.667, 1.922, 6.14], [5.717, 5.798, 7.45], [5.834, 9.706, 7.461], [1.818, 9.664, 7.465], [1.885, 1.811, 7.534], [3.732, 11.53, 7.751], [1.894, 5.642, 7.658], [5.831, 1.974, 7.697], [5.77, 7.763, 8.758], [1.882, 7.732, 8.772], [6.13, 4.066, 8.967], [2.287, 3.58, 9.0], [6.32, 11.504, 8.939], [1.276, 11.455, 8.967], [3.757, 10.776, 9.972], [3.817, 8.461, 9.954], [0.489, 4.7, 10.061], [4.324, 3.186, 10.165], [-0.059, 7.1, 10.093], [1.854, 2.536, 11.257], [5.738, 11.096, 11.217], [1.821, 8.195, 11.245], [1.825, 11.173, 11.257], [5.745, 8.099, 11.271], [5.796, 5.172, 11.359], [5.663, 1.909, 11.644], [1.841, 5.797, 11.691], [3.778, 3.878, 12.612], [-0.05, 3.832, 12.582], [3.805, 6.66, 12.634], [-0.05, 1.086, 12.639], [-0.075, 9.656, 12.61], [3.763, 9.69, 12.635], [3.718, 1.021, 12.73], [-0.098, 6.781, 12.795], [5.659, 2.519, 14.033], [5.707, 11.071, 13.999], [1.818, 5.211, 14.033], [1.786, 11.065, 14.027], [1.883, 8.257, 14.01], [5.616, 8.255, 14.029], [1.836, 2.402, 14.1], [5.683, 5.349, 14.105], [3.751, 9.696, 15.417], [3.754, 3.89, 15.454], [-0.098, 9.638, 15.401], [-0.095, 3.855, 15.444], [3.777, 6.739, 15.414], [3.748, 0.962, 15.432], [-0.108, 6.79, 15.466], [-0.087, 1.015, 15.421], [5.667, 8.213, 16.786], [5.67, 2.423, 16.82], [1.836, 8.204, 16.766], [1.837, 2.452, 16.844], [5.686, 5.318, 16.828], [5.686, 11.107, 16.791], [1.823, 5.341, 16.796], [1.819, 11.09, 16.809], [3.754, 6.774, 18.182], [3.743, 0.988, 18.198], [-0.092, 6.78, 18.191], [-0.081, 0.994, 18.194], [3.742, 3.861, 18.2], [3.74, 9.686, 18.197], [-0.082, 3.849, 18.196], [-0.08, 9.658, 18.189]]}, "structure_relaxed_in_r2scan": {"lattice_angstrom": [[7.693, 0.0, 0.0], [0.0, 11.539, 0.0], [-3.94, -4.77, 35.442]], "species": ["Pt", "Pt", "Pt", "Pt", "Pt", "Pt", "Pt", "Pt", "Pt", "Pt", "Pt", "Pt", "Ti", "Ti", "Ti", "Ti", "Si", "Si", "Pt", "Pt", "Pt", "Pt", "Pt", "Pt", "Pt", "Si", "Si", "Si", "Si", "Si", "Si", "Si", "Si", "Si", "Si", "Si", "Si", "Si", "Si", "Si", "Si", "Si", "Si", "Si", "Si", "Si", "Si", "Si", "Si", "Si", "Si", "Si", "Si", "Si", "Si", "Si", "Si", "Si", "Si", "Si", "Si", "Si", "Si", "Si", "Si", "Si", "Si", "Si", "Si", "Si", "Si", "Si", "Si", "Si", "Si", "Si", "Si", "Si", "Si", "Si", "Si", "Si", "Si", "Si", "Si", "Si", "Si", "Si", "Si", "Si", "Si", "Si", "Si", "Si", "Si", "Si", "Si", "Si", "Si", "Si", "Si", "Si", "Si", "Si", "Si", "Si", "Si", "Si", "Si", "Si", "Si", "Si", "Si", "Pt", "Si", "Si", "Si", "Si", "Si", "Si", "Si", "Si", "Si", "Si", "Pt", "Pt", "Si", "Pt", "Pt", "Pt", "Pt", "Pt", "Pt", "Si", "Si", "Ti", "Ti", "Pt", "Pt", "Ti", "Ti", "Pt", "Pt", "Pt", "Pt", "Pt", "Pt", "Pt", "Pt", "Pt", "Pt", "Pt", "Pt", "Pt", "Pt", "Ti", "Ti", "Ti", "Ti", "Pt", "Pt", "Pt", "Pt", "Pt", "Pt", "Pt", "Pt", "Pt", "Pt", "Pt", "Pt", "Ti", "Ti", "Ti", "Ti"], "cartesian_positions_angstrom": [[1.926, 10.121, -15.867], [1.924, 1.444, -15.894], [5.776, 1.46, -15.9], [5.774, 10.094, -15.892], [1.932, 4.356, -15.91], [1.927, 7.182, -15.9], [5.769, 4.369, -15.884], [5.774, 7.164, -15.863], [0.04, 8.663, -14.538], [3.813, 8.662, -14.537], [3.813, 2.883, -14.544], [0.039, 2.888, -14.545], [0.1, 11.543, -14.433], [3.752, 11.546, -14.426], [0.048, 5.774, -14.362], [3.805, 5.776, -14.362], [5.773, 2.011, -13.525], [5.773, 9.536, -13.52], [1.926, 7.345, -13.071], [1.926, 4.203, -13.077], [5.772, 4.28, -13.029], [5.773, 7.266, -13.023], [1.925, 1.377, -13.03], [1.925, 10.172, -13.02], [5.771, 11.545, -12.41], [3.816, 4.005, -11.61], [0.035, 4.004, -11.61], [0.036, 7.545, -11.605], [0.338, 11.544, -11.656], [3.512, 11.545, -11.652], [3.817, 7.546, -11.606], [3.799, 1.992, -10.303], [0.051, 9.558, -10.302], [3.8, 9.558, -10.301], [0.05, 1.991, -10.304], [0.016, 5.773, -10.09], [3.835, 5.774, -10.09], [5.771, 1.909, -8.943], [5.772, 9.638, -8.941], [1.924, 1.965, -8.859], [1.925, 9.581, -8.858], [5.772, 5.772, -8.781], [1.926, 5.773, -8.749], [5.771, 11.543, -7.541], [1.924, 11.542, -7.528], [5.771, 7.736, -7.501], [5.771, 3.808, -7.501], [1.924, 7.709, -7.437], [1.924, 3.836, -7.438], [3.849, 0.001, -6.15], [3.861, 3.836, -6.114], [3.862, 7.704, -6.114], [-0.001, 0.001, -6.15], [-0.013, 3.836, -6.114], [-0.013, 7.704, -6.114], [3.846, 1.923, -4.76], [3.846, 5.77, -4.76], [3.846, 9.616, -4.76], [0.0, 1.923, -4.76], [0.0, 5.77, -4.76], [0.0, 9.616, -4.76], [5.77, 9.616, -3.4], [5.77, 1.923, -3.4], [5.77, 5.77, -3.4], [1.923, 9.616, -3.4], [1.923, 1.923, -3.4], [1.923, 5.77, -3.4], [5.77, 11.539, -2.04], [5.77, 3.846, -2.04], [5.77, 7.693, -2.04], [1.923, 11.539, -2.04], [1.923, 3.846, -2.04], [1.923, 7.693, -2.04], [0.0, 7.693, -0.68], [0.0, 0.0, -0.68], [0.0, 3.846, -0.68], [3.846, 7.693, -0.68], [3.846, 0.0, -0.68], [3.846, 3.846, -0.68], [0.0, 9.616, 0.68], [0.0, 1.923, 0.68], [0.0, 5.77, 0.68], [3.846, 9.616, 0.68], [3.846, 1.923, 0.68], [3.846, 5.77, 0.68], [1.923, 5.77, 2.04], [1.923, 9.616, 2.04], [1.923, 1.923, 2.04], [5.77, 5.77, 2.04], [5.77, 9.616, 2.04], [5.77, 1.923, 2.04], [1.923, 7.693, 3.4], [1.923, 11.539, 3.4], [1.923, 3.846, 3.4], [5.77, 7.693, 3.4], [5.77, 11.539, 3.4], [5.77, 3.846, 3.4], [3.846, 3.846, 4.76], [3.846, 7.693, 4.76], [3.846, 0.0, 4.76], [0.0, 3.846, 4.76], [0.0, 7.693, 4.76], [0.0, 0.0, 4.76], [3.782, 5.752, 6.152], [3.829, 9.596, 6.107], [3.916, 1.942, 6.176], [7.714, 5.774, 6.161], [7.674, 9.622, 6.046], [7.675, 1.925, 6.143], [5.729, 5.799, 7.436], [5.817, 9.713, 7.456], [1.815, 9.666, 7.473], [1.887, 1.803, 7.531], [3.671, 11.5, 7.734], [1.905, 5.647, 7.657], [5.827, 1.974, 7.697], [5.754, 7.765, 8.744], [1.836, 7.73, 8.762], [6.162, 4.069, 8.935], [2.3, 3.544, 9.004], [6.366, 11.515, 8.927], [1.216, 11.466, 8.964], [3.731, 10.796, 9.97], [3.805, 8.475, 9.905], [0.514, 4.714, 10.045], [4.352, 3.212, 10.13], [-0.08, 7.098, 10.106], [1.882, 2.557, 11.275], [5.718, 11.112, 11.215], [1.826, 8.22, 11.241], [1.813, 11.195, 11.268], [5.722, 8.124, 11.262], [5.818, 5.149, 11.354], [5.644, 1.902, 11.625], [1.841, 5.838, 11.678], [3.794, 3.866, 12.563], [-0.039, 3.858, 12.564], [3.807, 6.667, 12.643], [-0.067, 1.079, 12.645], [-0.076, 9.689, 12.57], [3.765, 9.683, 12.654], [3.74, 0.989, 12.78], [-0.093, 6.807, 12.783], [5.678, 2.547, 14.024], [5.718, 11.056, 14.013], [1.827, 5.226, 14.018], [1.779, 11.072, 14.024], [1.879, 8.258, 14.039], [5.633, 8.244, 14.036], [1.832, 2.418, 14.089], [5.686, 5.366, 14.11], [3.756, 9.695, 15.397], [3.753, 3.896, 15.442], [-0.096, 9.635, 15.408], [-0.094, 3.874, 15.433], [3.764, 6.776, 15.389], [3.754, 1.004, 15.421], [-0.094, 6.774, 15.451], [-0.086, 1.012, 15.4], [5.665, 8.213, 16.785], [5.673, 2.418, 16.786], [1.843, 8.22, 16.778], [1.838, 2.465, 16.835], [5.684, 5.322, 16.835], [5.683, 11.116, 16.774], [1.826, 5.355, 16.781], [1.827, 11.097, 16.796], [3.744, 6.775, 18.2], [3.756, 0.998, 18.206], [-0.079, 6.779, 18.209], [-0.088, 1.004, 18.195], [3.753, 3.865, 18.215], [3.752, 9.686, 18.214], [-0.087, 3.869, 18.214], [-0.088, 9.673, 18.201]]}}], "notes_on_the_results": {"notes": ["at hole barriers under 0.25 eV the Fermi level is inside r²SCAN's own valence band, whose holes may hold the barrier up", "in 1 of its 2 cells the two crystals have mixed, so the interface isn't abrupt: the barrier there is that of the mixed layer found, and not of the contact's own crystal and face, and the interface energy includes the heat of that reaction, as far as this thin cell and short search let it go", "the search could add or remove atoms at the chemical potentials given, as if from a reservoir, and the interface energy includes what that gained; had the two crystals been their only source, with pure elements left over, the same cells would give 0.52 J/m², or less if those elements reacted in turn"]}, "run_times": ["structure search with the learned potential PET-MAD, 3 runs (120 to 175 atoms): 505 to 714 s each on 16 vCPUs (Intel Xeon).", "r²SCAN relaxation in our DFT code, 2 runs (120 to 175 atoms): 66 to 229 s each on 16 vCPUs (AMD EPYC).", "r²SCAN single point in our DFT code (120 atoms): 404 s on 16 vCPUs (AMD EPYC).", "r²SCAN single point in our DFT code (175 atoms): 215 s on 16 vCPUs (AMD EPYC)."]}